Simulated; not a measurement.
{"formula": "MoCoP", "space_group": "P2_1/m", "property": "Bader charges", "method": {"name": "r²SCAN, with Bader's analysis of the density", "program": "our DFT code", "known_error": "In our tests on over 100 crystals, our DFT code's and VASP's mean charges of an element differed by 0.01 e in the median, and by about 0.3 e at most, in perchlorates, where our DFT code's match a calculation with all the electrons."}, "notes": ["Sites are numbered by element in the order of the structure's list, and are given only where an element's atoms differ by 0.05 e or more.", "A Bader charge is not an oxidation state: in a salt it's usually smaller, and in an alloy it also counts how the atoms share the space.", "Our own script averages the atoms' charges, and gives any maximum of the density on a bond between two like atoms of a non-metal or metalloid to those atoms.", "Electrons between the atoms, as in an electride, count as an atom's unless the density has a maximum there.", "The remaining notes are on the crystal's structure and ground state.", "r²SCAN puts the magnetic metals Cr, Fe and Co too low in energy beside many of their compounds, so one that has been made can seem unstable, most of all where that element is among its competing phases."], "caution": "The crystal's structure or ground state is in some doubt; see the notes after the results.", "values": {"mean_charges_e": {"Mo": 0.82, "Co": -0.02, "P": -0.81}, "charges_of_unlike_sites_e": {"P1": -0.74, "P2": -0.87, "P3": -0.81}, "mean_basin_volumes_Å3": {"Mo": 12.9, "Co": 9.9, "P": 13.0}}, "structure": {"cell": {"a": 5.8, "b": 3.732, "c": 9.95, "beta": 90.21}, "sites": [["Mo", "2e", 0.0292, 0.25, 0.2151], ["Mo", "2e", 0.5348, 0.25, 0.1178], ["Mo", "2e", 0.6453, 0.25, 0.4155], ["Co", "2e", 0.0162, 0.25, 0.5862], ["Co", "2e", 0.1387, 0.25, 0.9578], ["Co", "2e", 0.6402, 0.25, 0.7095], ["P", "2e", 0.2398, 0.25, 0.4132], ["P", "2e", 0.2717, 0.25, 0.7489], ["P", "2e", 0.7635, 0.25, 0.9201]], "relaxed_in": "r²SCAN", "starting_structure": "a calculated one from the Alexandria database"}, "ground_state": {"method": "r²SCAN", "program": "our DFT code", "energy_above_hull_meV_per_atom": 13, "magnetic_order": "ferromagnetic", "kind_of_order_is_decided_in_this_method": false}, "notes_on_the_results": {"notes": ["The remaining notes are on the crystal's structure and ground state.", "The crystal lies 13 meV per atom above another structure of this formula, one from the Materials Project in space group Pnma.", "The magnetic order is undecided, since the lowest states are too close to rank with confidence. DFT often gives a metal weak moments that the real one lacks, so this one's may not be real."]}, "run_times": {"this_property": ["Our DFT code, r²SCAN single point with Bader charges (18 atoms, 440 k-points, spin-polarised): 3.4 min on 16 vCPUs (Intel Xeon)."]}}